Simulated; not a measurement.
{"formula": "La5PtSe4", "space_group": "I4/mmm", "property": "phonon-limited electrical resistivity", "method": {"name": "Harmonic phonons and their coupling to the electrons by linear response in r²SCAN, without spin–orbit coupling, and then the Boltzmann equation, whose result our own script scales to the converged plasma energy", "program": "dft", "known_error": "In our tests it gave 0.35 to 1.6 times the measured resistivities of 37 compounds, and typically 0.85 times."}, "notes": ["The mesh of phonons stands for a supercell 13 Å wide. The electrons' smearing of 0.4 eV, with which the phonons were calculated, can hide a weak charge-density wave. For the sums over the Fermi surface, the phonons and their coupling were interpolated onto a much denser mesh.", "The resistivity that is given without an axis is the inverse of the conductivity's mean over directions, the mean free path is a mean too, and the plasma energy a root mean square.", "Spin–orbit coupling is left out, which may matter with Pt.", "In our tests on 20 superconductors, λ in r²SCAN was typically 1.5 times the value inferred from experiment."], "caution": "Some of these results are doubtful; see the notes after them.", "structure": {"cell": {"a": 4.299, "c": 30.331}, "sites": [["La", "2a", 0, 0, 0], ["La", "4e", 0, 0, 0.2018], ["La", "4e", 0, 0, 0.4025], ["Pt", "2b", 0, 0, 0.5], ["Se", "4e", 0, 0, 0.1012], ["Se", "4e", 0, 0, 0.3023]], "relaxed_in": "r²SCAN+rVV10", "starting_structure": "a calculated one from the Alexandria database"}, "values": {"resistivity_300K_microohm_cm": 66, "resistivity_by_axis_300K_microohm_cm": {"a": 57, "c": 97}, "resistivity_rise_300K_percent_per_K": 0.34, "resistivity_77K_microohm_cm": 14, "resistivity_of_8nm_wire_along_best_of_three_axes_300K_microohm_cm": 79, "current_weighted_mean_free_path_300K_nm": 4.5, "drude_lifetime_300K_fs": 8.2, "electronic_thermal_conductivity_by_wiedemann_franz_300K_W_per_m_K": 11, "plasma_energy_eV": 3.0, "plasma_energy_by_axis_eV": {"a": 3.3, "c": 2.4}, "root_mean_square_fermi_speed_1e6_m_per_s": 0.42, "states_of_both_spins_at_fermi_level_per_eV_per_atom": 0.56, "electron_phonon_coupling_lambda": 0.49, "transport_electron_phonon_coupling": 0.51, "phonon_energy_below_which_half_of_the_transport_coupling_lies_meV": 8.9, "phonon_energy_below_which_half_of_the_resistivity_at_77K_lies_meV": 7.4}, "ground_state": {"method": "r²SCAN+rVV10", "program": "dft", "energy_above_hull_meV_per_atom": 26, "magnetic_order": "none"}, "notes_on_the_results": {"notes": ["The values aren't for the structure given, but for the one to which it relaxes again in r²SCAN without dispersion forces, where its volume is 1.4% larger.", "In μΩ cm, the resistivity is 1207 times the transport coupling, λ_tr, over the square of the plasma energy in eV, times 0.99 for how fully 300 K excites the phonons, and times 0.98 for the rest: the current favours the states that scatter least, and the bands change within kT of the Fermi level. The rise with temperature and the value at 77 K are by Ziman's formula, which at 77 K lay 10 to 80% above the full Boltzmann equation in our tests.", "The wire is a square one along a, the best of three directions at right angles, whose walls scatter every electron diffusely. Wires in other directions may differ: in our two tests on cubic metals, they gave up to 7% more in NiAl, and about twice as much in ReO₃.", "The mean free path isn't scaled to the converged plasma energy, and its convergence with the mesh for the Fermi surface wasn't checked. With an eighth of the points on the mesh for the Fermi surface, the resistivity comes out within 1%, and the wire's differs by 1%. The full mesh's density of states is within 3% of the converged one. The phonons' own mesh wasn't refined. The phonons were calculated directly at none of the wavevectors that would double the primitive cell, so an instability there could be missed."]}, "run_times": {"this_property": ["r²SCAN single point, 2 runs (10 atoms): 12 s (49 k-points) and 30 s (324 k-points) on 4 vCPUs (Intel Xeon).", "r²SCAN relaxation (10 atoms, 144 k-points, 5 steps): 10 s on 16 vCPUs (Intel Xeon).", "r²SCAN DFPT electron–phonon coupling with its ground state, Boltzmann resistivity and Eliashberg equations (10 atoms, 243 k-points, 9-point q-mesh, 4,608-point fine k- and q-mesh): 29 min on 60 vCPUs (Intel Xeon).", "Together these used 29 vCPU-hours."]}}